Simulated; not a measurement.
{"formula": "ScZrAu2Ga2", "space_group": "P-6m2", "property": "plasma frequency and Fermi velocity", "method": {"name": "r²SCAN", "program": "The DFT code and BoltzTraP2 26.3.1", "known_error": "In our tests on 28 metals, its plasma frequencies missed the measured ones by 13% in the median and were mostly too high, most of all in the magnets Fe and FeSn, at 1.7 and 2.6 times the measured."}, "notes": ["BoltzTraP2 interpolated the bands from 384 irreducible k-points. The sums over the Fermi surface are at 300 K, without spin–orbit coupling. The plasma frequency is Drude's, unscreened. All electrons are taken to have one mean free path λ, which isn't calculated. Correlations that make electrons heavier are left out."], "structure": {"cell": {"a": 4.389, "c": 6.606}, "sites": [["Sc", "1a", 0, 0, 0], ["Zr", "1b", 0, 0, 0.5], ["Au", "2h", "1/3", "2/3", 0.2761], ["Ga", "2i", "2/3", "1/3", 0.2128]], "relaxed_in": "r²SCAN", "starting_structure": "a calculated one from the Open Quantum Materials Database"}, "values": {"plasma_frequency_eV": 3.15, "rms_fermi_velocity_1e5_m_per_s": 3.13, "resistivity_times_mean_free_path_1e-16_ohm_m2": 18.6, "lowest_plasma_frequency_eV": 2.79, "highest_plasma_frequency_eV": 3.76, "resistivity_times_mean_free_path_along_best_axis_1e-16_ohm_m2": 12.1, "resistivity_times_mean_free_path_along_worst_axis_1e-16_ohm_m2": 25.3}, "ground_state": {"method": "r²SCAN", "program": "dft", "energy_above_hull_meV_per_atom": 35, "magnetic_order": "none"}, "notes_on_the_results": {"notes": ["The plasma frequency is 2.79 eV in the ab plane and 3.76 along c, with a root mean square of 3.15. On their own k-mesh, these sums have 0.71 states per eV and atom at the Fermi level.", "The resistivity times λ is 25.3 × 10⁻¹⁶ Ω m² in the ab plane and 12.1 along c, with a harmonic mean of 18.6."]}, "run_times": {"this_property": ["r²SCAN single point with band energies, 4 runs (6 atoms, 486 k-points): from 8 s (bands at 64 k-points) to 41 s (bands at 320 k-points) on 4 vCPUs, summing to 93 s.", "r²SCAN single point with band energies (6 atoms, 486 k-points, bands at 384 k-points): 24 s on 16 vCPUs (Intel Xeon).", "BoltzTraP2, band interpolation and Boltzmann transport, 3 runs (6 atoms, 6 bands): from 5 s (64 irreducible k-points) to 8 s (384 irreducible k-points) on 4 vCPUs (Intel Xeon), summing to 18 s.", "Together these used 14 vCPU-minutes."]}}